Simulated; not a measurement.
{"property": "formation energy and charge levels of a defect in a 2D semiconductor or insulator", "host": "monolayer WS₂ (2H)", "formula": "WS2", "defect": "Mn on a site of S", "symbol": "Mn_S", "series": ["Atoms on a site of S, in monolayer WS₂, with what is put in changing", "Monolayers with Mn on the site of an anion, with the host changing"], "method": "Plane-wave PAW DFT in our DFT code, on a free-standing monolayer that repeats only in its plane, with no symmetry and no vibrations. r²SCAN+rVV10 made 87 rough relaxations in a cell of 48 sites at one k-point, from different sites, remade bonds, random moves and net spins, and from the lowest neutral shapes among 120 relaxations in the learned potential PET-MAD and in another. r²SCAN+rVV10 relaxed the lowest few at each charge in the main cell of 108 sites at Γ, and HSE06, which has no dispersion here, relaxed the lowest few of those, and each charge's shape at the next. r²SCAN+rVV10 also tried HSE06's lowest. rev-vdW-DF2 relaxed only r²SCAN+rVV10's lowest, or failing that HSE06's. Each of these three functionals has its own lattice, which is held. Forces were brought under 0.025 eV/Å. The charges from −2 to +2 were tried. The screened hybrid is a single point on HSE06's structure. It is r²SCAN with a share of exact exchange that follows the sheet's calculated screening, from 7% at short range to 100% at long range. Spin–orbit coupling is only in the values that name it, which are single points with any moment along the normal. Each listed charge's lowest state in the main cell was tested by our DFT code's search for lower electronic states. A charged cell is corrected to a lone defect by our own form of the dielectric-slab correction (after Komsa and others, Phys. Rev. X 4, 031044), with r²SCAN+rVV10's static polarisabilities and the far atoms' potentials.", "lab_check_and_known_error": "This kind missed its lab check for levels, sites and ionisation energies, and passed it for the type of doping. The levels were measured by tunnelling in Mo and W dichalcogenides on substrates, while these sheets are free, and are themselves uncertain by 0.1 to 0.35 eV. With spin–orbit shifts added, HSE06's one-electron levels missed 21 measured depths by 0.30 eV on average (14% of the gap, against a mark of 10%), mostly by being shallower, and ordered 87% of clearly different pairs rightly. Its charge transition levels missed 12 by 0.29 eV (15%), the screened hybrid's by 0.27 (14%), and both ordered only 55% rightly. HSE06 had the measured type of doping in 24 of 26 cases, and the site, shape or spin in 10 of 14, some of them measured on thicker crystals, and two hosts' ionisation energies missed by 3% on average. Before doubtful measurements were set aside those were 25 of 29, 10 of 15 and, for three hosts, 6%. No formation energy was checked against a measurement. In r²SCAN+rVV10, and mostly in Mo and W dichalcogenides, a cell about twice as large moved formation energies and levels by 0.02 eV on average (under 1% of the mean energy or gap), though a shallow carrier's can move by 0.2. In that functional VASP repeated 49 formation energies to 0.02 eV on average (0.7% of their mean size), and 99 levels to under 0.01 eV (0.3% of the gap). In 59 cases from across this kind, a search with three times the starts found an HSE06 state that was over 0.1 eV lower (4% of a typical gap) at 10 of 195 charges, by up to 0.85 eV, though at none in a Mo or W dichalcogenide.", "definitions": "A defect counts as named while its guests stay near their sites and no other atom leaves its own by most of a bond. Other defects of the same atoms, such as swaps, weren't searched in full. Charge transition levels are thermodynamic, between the lowest shapes and spins found at each charge, and include the weakly screened energy of charging a sheet in vacuum. Of the band gaps, only the screened hybrid's and G₀W₀'s have that energy too, so a level just beyond another method's edge (a negative depth) can be inside a free sheet's gap. The screened hybrid's depths can be a few tenths of an eV too large, as its gap is mostly wider than G₀W₀'s and lacks spin–orbit coupling. A substrate or a dielectric would narrow the gap, and make donors and acceptors shallower. A carrier spreads over the cell if its mean weight on the outer half of the atoms is over 60% of that on all. A charge that is only such a carrier isn't counted, and a method that doesn't hold a charge has no value for its levels. A defect that is positive at mid-gap acts as a donor, and one that is negative as an acceptor, while a neutral one may still be a deep trap. There two charges are given where a level lies within 0.1 eV, and a neutral defect's spread carrier counts as given up. The screening length is 2π times the in-plane polarisability. One-electron levels are Kohn–Sham eigenvalues above that method's valence band, aligned by the far atoms with no charge correction. They're among the ten bands on either side of the last filled one, less those that spread over the cell. Without spin or spin–orbit coupling each holds two electrons. HSE06's solid reservoirs have r²SCAN+rVV10's cells, which are scaled to its own minimum unless they hold layers, chains or molecules. In a limit that is rich in one of the host's elements, the monolayer sets the other's, and no further compound is considered. A method in which the monolayer is unstable against its elements has no such limits. Heights count from the bent sheet, and nearest atoms are in Å from the defect's middle, with z along the normal. Moments are Hirshfeld's. A small v is a vacancy.", "notes": ["The functionals differ over magnetic metals, and HSE06 suits them least, so formation energies from metallic Mn are less sure, though the levels don't rest on that. In HSE06, r²SCAN+rVV10 and rev-vdW-DF2 that metal has 4.0, 2.8 and 0.5 μB, and a cohesion of 2.3, 3.3 and 4.0 eV an atom.", "Mn_S(0) has opposed moments in HSE06, which favours them, so it may be a broken-symmetry stand-in for the true spin state. Its largest moment is 4.2 μB there, and 3.9 in r²SCAN+rVV10.", "Mn_S(-1) has opposed moments in HSE06, which favours them, so it may be a broken-symmetry stand-in for the true spin state. Its largest moment is 4.3 μB there, and 4.1 in r²SCAN+rVV10.", "In r²SCAN+rVV10 the level to the charge +2 lies well inside the valence band, and isn't listed.", "In r²SCAN+rVV10 the level to the charge -2 lies well inside the conduction band, and isn't listed."], "host_values": {"lattice_constants_Å": {"HSE06": [3.159], "r²SCAN+rVV10": [3.17], "rev-vdW-DF2": [3.173]}, "bonds_in_HSE06_Å": {"W–S": [2.4]}, "band_gap_eV": {"HSE06": 2.36, "screened hybrid": 2.93, "r²SCAN+rVV10": 1.97, "rev-vdW-DF2": 1.86, "r²SCAN+rVV10 with spin–orbit coupling": 1.71, "G₀W₀ from r²SCAN, on HSE06's structure": 2.7}, "valence_band_from_the_vacuum_eV": {"HSE06": -6.11, "screened hybrid": -6.43, "r²SCAN+rVV10": -5.95, "rev-vdW-DF2": -5.93, "r²SCAN+rVV10 with spin–orbit coupling": -5.72}, "static_screening_length_in_r²SCAN+rVV10_Å": 37.7, "formation_energy_eV_per_formula_unit": {"HSE06": -2.74, "r²SCAN+rVV10": -2.55, "rev-vdW-DF2": -2.49}}, "formation_energy_when_neutral_eV": {"from α-Mn and α-S": {"HSE06": 2.92, "r²SCAN+rVV10": 3.22, "rev-vdW-DF2": 3.75}, "on the two limits": "They are lower bounds, since a guest's own compounds with the host's elements may form first, which can raise them by several eV.", "W-rich, with Mn from α-Mn": {"HSE06": 1.55, "r²SCAN+rVV10": 1.94, "rev-vdW-DF2": 2.51}, "S-rich, with Mn from α-Mn": {"HSE06": 2.92, "r²SCAN+rVV10": 3.22, "rev-vdW-DF2": 3.75}}, "charge_with_the_Fermi_level_at_mid_gap": {"HSE06": "0", "screened hybrid": "0", "r²SCAN+rVV10": "0", "rev-vdW-DF2": "0"}, "charges_stable_within_the_gap": {"HSE06": [1, 0, -1], "screened hybrid": [1, 0, -1]}, "charge_transition_levels": [{"transition": "(+1/0)", "from_the_vacuum_eV": {"HSE06": -5.8, "screened hybrid": -5.88, "r²SCAN+rVV10": -5.91, "rev-vdW-DF2": -6.03, "r²SCAN+rVV10 with spin–orbit coupling": -5.88}, "above_the_valence_band_eV": {"HSE06": 0.31, "screened hybrid": 0.55, "r²SCAN+rVV10": 0.04, "rev-vdW-DF2": -0.1, "r²SCAN+rVV10 with spin–orbit coupling": -0.16}, "below_the_conduction_band_eV": {"HSE06": 2.05, "screened hybrid": 2.38, "r²SCAN+rVV10": 1.93, "rev-vdW-DF2": 1.96, "r²SCAN+rVV10 with spin–orbit coupling": 1.87}}, {"transition": "(0/-1)", "from_the_vacuum_eV": {"HSE06": -3.92, "screened hybrid": -3.92, "r²SCAN+rVV10": -3.93, "rev-vdW-DF2": -3.99, "r²SCAN+rVV10 with spin–orbit coupling": -3.94}, "above_the_valence_band_eV": {"HSE06": 2.2, "screened hybrid": 2.51, "r²SCAN+rVV10": 2.02, "rev-vdW-DF2": 1.94, "r²SCAN+rVV10 with spin–orbit coupling": 1.79}, "below_the_conduction_band_eV": {"HSE06": 0.16, "screened hybrid": 0.42, "r²SCAN+rVV10": -0.05, "rev-vdW-DF2": -0.08, "r²SCAN+rVV10 with spin–orbit coupling": -0.07}}], "agreement_of_the_methods": "HSE06, r²SCAN+rVV10 and rev-vdW-DF2 agree on the sign of the formation energy from the elements, and span 0.83 eV, or 22% of the largest. HSE06, screened hybrid, r²SCAN+rVV10 and rev-vdW-DF2 agree on its charge at mid-gap. From the vacuum, the 4 functionals' (+1/0) levels span 0.23 eV, or 10% of HSE06's gap. From the vacuum, the 4 functionals' (0/-1) levels span 0.07 eV, or 3% of HSE06's gap.", "states": [{"charge": 1, "method": "HSE06", "net_spin_μB": 4, "structure": "One Mn lies 0.51 Å outwards and 0.51 Å sideways from a site of S, with 2 S at 2.69 Å and 3 W at 2.70 (×2) and 3.07 Å.", "largest_moments_μB": ["Mn 4.36", "W -0.28", "W -0.27", "W 0.07"], "Bader_charges_e": ["Mn +0.84"], "one_electron_levels_in_the_gap_eV": {"HSE06": ["1.67 (×2): up, empty, 62% on W, 30% on S, 8% on Mn", "2.08: up, empty, 47% on Mn, 28% on W, 25% on S", "1.17: down, empty, 55% on W, 27% on S, 19% on Mn"], "r²SCAN+rVV10 with spin–orbit coupling": ["0.46: empty", "1.02: empty", "1.15: empty", "1.56: empty", "1.63: empty"]}, "charge_correction_eV": 0.87, "nearest_atoms": ["Mn 0.00 0.00 2.00", "W -0.01 -2.26 -0.08", "W -1.60 0.36 -0.14", "W 1.58 0.37 -0.14", "S 1.53 2.14 1.51", "S -1.55 2.14 1.51", "S 1.54 -3.16 1.51", "S -1.56 -3.16 1.51", "S 3.10 -0.52 1.49", "S -3.12 -0.52 1.49", "S -0.01 -0.51 -1.69"]}, {"charge": 0, "method": "HSE06", "net_spin_μB": 3, "structure": "One Mn lies 0.37 Å outwards from a site of S, with 3 W at 2.69 Å.", "largest_moments_μB": ["Mn 4.18", "W -0.36", "W -0.36", "W -0.36"], "Bader_charges_e": ["Mn +0.73"], "one_electron_levels_in_the_gap_eV": {"HSE06": ["2.03 (×2): up, empty, 59% on W, 29% on S, 11% on Mn", "0.26 (×2): down, filled, 56% on W, 27% on S, 17% on Mn"], "r²SCAN+rVV10 with spin–orbit coupling": ["0.01: filled", "0.13: filled", "1.37: empty", "1.47: empty"]}, "nearest_atoms": ["Mn 0.00 0.00 1.85", "W 0.00 -1.81 -0.13", "W -1.57 0.91 -0.13", "W 1.57 0.91 -0.13", "S 3.09 -0.01 1.50", "S -1.54 2.68 1.50", "S 1.55 -2.67 1.50", "S 1.54 2.68 1.50", "S -3.09 -0.01 1.50", "S -1.55 -2.67 1.50", "S 0.00 0.00 -1.68"], "next_states_found": [{"higher_by_eV": {"HSE06": 0.67}, "net_spin_μB": 5, "structure": "One Mn lies 0.47 Å outwards and 0.22 Å sideways from a site of S, with 3 W at 2.69 (×2) and 2.95 Å."}]}, {"charge": -1, "method": "HSE06", "net_spin_μB": 4, "structure": "One Mn lies 0.34 Å outwards and 0.05 Å sideways from a site of S, with 3 W at 2.66 and 2.69 (×2) Å.", "largest_moments_μB": ["Mn 4.30", "W -0.32", "W -0.17", "W 0.07"], "Bader_charges_e": ["Mn +0.72"], "one_electron_levels_in_the_gap_eV": {"HSE06": ["0.01: up, filled, 58% on W, 42% on S", "1.57: up, filled, 59% on W, 29% on S, 12% on Mn", "2.31: up, empty, 65% on W, 26% on S, 9% on Mn", "0.66: down, filled, 53% on W, 26% on S, 21% on Mn", "0.71: down, filled, 54% on W, 25% on S, 21% on Mn"], "r²SCAN+rVV10 with spin–orbit coupling": ["0.41: filled", "0.44: filled", "1.39: filled", "1.67: empty"]}, "charge_correction_eV": 0.72, "nearest_atoms": ["Mn 0.00 0.00 1.83", "W -0.06 -1.83 -0.10", "W -1.64 0.82 -0.12", "W 1.60 0.87 -0.15", "S 1.53 2.62 1.49", "S -1.57 2.61 1.50", "S 1.52 -2.69 1.50", "S -1.61 -2.70 1.51", "S 3.09 -0.03 1.50", "S -3.15 -0.06 1.51", "S -0.03 -0.03 -1.66"], "next_states_found": [{"higher_by_eV": {"HSE06": 0.57}, "net_spin_μB": 6, "structure": "One Mn lies 0.43 Å outwards and 0.20 Å sideways from a site of S, with 3 W at 2.66, 2.76 and 2.84 Å."}]}], "lowest_neutral_shapes_of_the_search": [{"method": "r²SCAN+rVV10, roughly, in the small cell", "above_the_lowest_eV": 0.0, "net_spin_μB": 3, "structure": "One Mn lies 0.30 Å outwards from a site of S, with 3 W at 2.64 Å."}, {"method": "r²SCAN+rVV10, roughly, in the small cell", "above_the_lowest_eV": 0.79, "net_spin_μB": 5, "structure": "One Mn lies 0.43 Å outwards and 0.34 Å sideways from a site of S, with 3 W at 2.63 (×2) and 2.99 Å and 2 S at 2.84 Å."}], "run_times": ["r²SCAN+rVV10 single point in our DFT code (48 atoms): 13 s on 4 vCPUs (AMD EPYC).", "r²SCAN+rVV10 rough relaxations of the search, up to eight in turn, in our DFT code, 20 runs (48 atoms): 66 to 3,646 s each on 4 vCPUs (AMD EPYC, Intel Xeon).", "relaxations with a learned potential, and not DFT (48 atoms): 9 s on one shared H100.", "relaxations with the learned potential PET-MAD, and not DFT (48 atoms): 109 s on 16 vCPUs (AMD EPYC).", "r²SCAN+rVV10 single point in our DFT code, 5 runs (108 atoms): 21 to 185 s each on 16 vCPUs (AMD EPYC, Intel Xeon).", "r²SCAN+rVV10 relaxation in our DFT code, 8 runs (108 atoms): 88 to 396 s each on 16 vCPUs (AMD EPYC, Intel Xeon).", "HSE06 single point in our DFT code (108 atoms): 15 s on one H200.", "HSE06 relaxation in our DFT code, 7 runs (108 atoms): 14 to 36 s each on one H100.", "HSE06 search for a lower electronic state in our DFT code, 3 runs (108 atoms): 38 to 43 s each on one H100.", "r²SCAN+rVV10 search for a lower electronic state in our DFT code, 3 runs (108 atoms): 138 to 169 s each on 16 vCPUs (AMD EPYC).", "screened hybrid single point in our DFT code (108 atoms): 20 s on one H200.", "screened hybrid single point with a search for a lower electronic state in our DFT code, 3 runs (108 atoms): 62 to 73 s each on one H100.", "rev-vdW-DF2 single point in our DFT code (108 atoms): 19 s on 16 vCPUs (AMD EPYC).", "rev-vdW-DF2 relaxation with a search for a lower electronic state in our DFT code, 3 runs (108 atoms): 130 to 453 s each on 16 vCPUs (AMD EPYC, Intel Xeon).", "r²SCAN+rVV10 spin–orbit single point in our DFT code (108 atoms): 9 s on one H200.", "r²SCAN+rVV10 spin–orbit single point with a search for a lower electronic state in our DFT code, 3 runs (108 atoms): 27 to 34 s each on one H100."]}